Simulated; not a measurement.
{"formula": "Na2Cr(CO3)(SO4)", "space_group": "P2_1/m", "property": "Bader charges", "method": {"name": "r²SCAN+U (U = 1 eV on Cr), with Bader's analysis of the density", "program": "our DFT code", "known_error": "In our tests on over 100 crystals, our DFT code's and VASP's mean charges of an element differed by 0.01 e in the median, and by about 0.3 e at most, in perchlorates, where our DFT code's match a calculation with all the electrons."}, "notes": ["Sites are numbered by element in the order of the structure's list, and are given only where an element's atoms differ by 0.05 e or more.", "A Bader charge is not an oxidation state: in a salt it's usually smaller, and in an alloy it also counts how the atoms share the space.", "Our own script averages the atoms' charges, and gives any maximum of the density on a bond between two like atoms of a non-metal or metalloid to those atoms.", "The remaining notes are on the crystal's structure and ground state.", "In our tests on oxides, the gap in r²SCAN with a U missed measured ones by 0.5 eV on average, and was about as often too wide as too narrow.", "r²SCAN+U can choose the wrong magnetic order, or give one to a crystal that really has none."], "values": {"mean_charges_e": {"Na": 0.91, "Cr": 1.5, "C": 2.35, "S": 4.07, "O": -1.39}, "charges_of_unlike_sites_e": {"O1": -1.45, "O2": -1.3, "O3": -1.45, "O4": -1.35, "O5": -1.29, "O6": -1.45}, "mean_basin_volumes_Å3": {"Na": 9.1, "Cr": 11.3, "C": 3.5, "S": 3.6, "O": 16.7}}, "structure": {"cell": {"a": 5.072, "b": 7.211, "c": 8.689, "beta": 91.74}, "sites": [["Na", "4f", 0.2396, -0.0014, 0.2858], ["Cr", "2e", 0.7826, 0.25, 0.1346], ["C", "2e", 0.7223, 0.25, 0.4128], ["S", "2e", 0.2779, 0.25, 0.8992], ["O", "2e", 0.1628, 0.25, 0.0559], ["O", "2e", 0.5251, 0.25, 0.3116], ["O", "2e", 0.5737, 0.25, 0.9232], ["O", "2e", 0.6918, 0.25, 0.5546], ["O", "2e", 0.9524, 0.25, 0.3495], ["O", "4f", 0.1969, 0.0822, 0.8153]], "relaxed_in": "r²SCAN+U (U = 1 eV on Cr)", "starting_structure": "a calculated one from the Materials Project"}, "ground_state": {"method": "r²SCAN+U", "program": "our DFT code", "energy_above_hull_meV_per_atom": 136, "magnetic_order": "antiferromagnetic"}, "notes_on_the_results": {"notes": ["The basins leave out 3% of the cell, where the density is under 0.001 electrons per bohr³."]}, "run_times": {"this_property": ["Our DFT code, r²SCAN+U single point with Bader charges (48 atoms, 72 k-points, spin-polarised): 3.2 min on 16 vCPUs (Intel Xeon)."]}}